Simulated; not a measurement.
{"formula": "BaSrNp2O6", "space_group": "Cmmm", "property": "magnetic ground state among collinear orders", "method": {"name": "r²SCAN+U (U = 1 eV on Np)", "program": "dft", "known_error": "Our tests don't give its error for the magnetic order of a compound of Np or Pu, and it can choose the wrong order, or give one to a crystal that really has none."}, "notes": ["The moments are spins alone, and a site's is that within a sphere whose radius is about 0.4 of its atom's shortest bond.", "The values with spin–orbit coupling rest on a further run, with no atom moved and the spins started along c. All the others leave it out. A small change in an actinide's spin doesn't show that the coupling matters little.", "The moments on neptunium are the spins alone, without the orbital moment, which opposes the spin and is usually as large or larger. The real moments on neptunium, and their order, may be quite different, or they may vanish.", "With spin–orbit coupling a gap in r²SCAN+U is usually too narrow, so it needn't be nearer the real one than the gap without."], "caution": "Some of these results are doubtful; see the notes after them.", "structure": {"cell": {"a": 8.627, "b": 8.691, "c": 4.46}, "sites": [["Ba", "2a", 0, 0, 0], ["Sr", "2b", 0.5, 0, 0], ["Np", "4f", 0.25, 0.25, 0.5], ["O", "4e", 0.25, 0.25, 0], ["O", "4h", 0.3199, 0, 0.5], ["O", "4j", 0, 0.1853, 0.5]], "relaxed_in": "r²SCAN+U (U = 1 eV on Np)", "starting_structure": "a calculated one, made by putting other elements into a structure from the Materials Project or the Crystallography Open Database and relaxing it with the learned potential PET-OMat"}, "values": {"magnetic_order": "antiferromagnetic", "kind_of_order_is_decided_in_this_method": true, "net_moment_μB_per_formula_unit": 0.0, "site_moments_μB": {"Np": [2.59, -2.59]}, "with_spin_orbit": {"sizes_of_spin_moments_μB": {"Np": 2.45}}, "without_it_on_the_same_k_points": {"sizes_of_spin_moments_μB": {"Np": 2.59}}, "list_of_orders": [{"order": "the ground state's order (spins opposed in all of the Np–Np pairs at 4.31 Å, all at 4.35 Å and all at 4.46 Å)", "energy_meV_per_magnetic_atom": -6.2}, {"order": "spins opposed in all of the Np–Np pairs at 4.31 Å, none at 4.35 Å and all at 4.46 Å", "energy_meV_per_magnetic_atom": -5.0}, {"order": "spins opposed in none of the Np–Np pairs at 4.31 Å, all at 4.35 Å and all at 4.46 Å", "energy_meV_per_magnetic_atom": -4.4}, {"order": "spins opposed in none of the Np–Np pairs at 4.31 Å, none at 4.35 Å and all at 4.46 Å", "energy_meV_per_magnetic_atom": -3.8}, {"order": "parallel spins", "energy_meV_per_magnetic_atom": 0}]}, "ground_state": {"method": "r²SCAN+U", "program": "dft", "energy_above_hull_meV_per_atom": 52}, "notes_on_the_results": {"notes": ["By their coarse meshes of k-points, the list's energies can be several meV off.", "Spins are opposed in all of the Np–Np pairs at 4.31 Å and in all at 4.35 Å. The pairs that O bridges at over 140° are Np–O–Np at 4.31 to 4.46 Å (149 to 180°), all opposed.", "This is the lowest state found from nine collinear starts. The list's distances and energies, per Np, are from rougher runs with fewer k-points, on the structure relaxed from parallel spins. With the full k-points, and relaxed only where that promised a gain, this state lies 6.2 meV per Np below parallel spins. Relaxing this order promised next to no gain, so its structure is the one to which the parallel start relaxed. The list leaves out further states, from −2.6 up.", "The electrons with a U may settle in several states, and this is the lowest that a search found in this cell."]}}